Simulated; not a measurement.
{"formula": "WFe2", "space_group": "P6_3/mmc", "property": "relaxed structure and formation energy", "method": {"name": "r²SCAN", "program": "dft", "known_error": "On magnetic metals in our tests, it missed measured formation enthalpies by 0.08 eV per atom and volumes by 2% on average. Its competing phases and elements may have used one too. Put on one zero, their energies agreed within 0.13 meV per atom in nine of ten, but about one magnetic run in fifty ended in another state."}, "notes": ["A learned potential took the relaxation's first steps, and DFT finished it. No distortion of lower symmetry was looked for, except any that an order of spins or orbitals brings, so the crystal may be unstable against one.", "The values with spin–orbit coupling rest on a further run, with no atom moved and the spins started along c. All the others leave it out.", "The hull is built from a list of measured and predicted phases of these elements, in the same method. Most of those were relaxed by a learned potential and then loosely by DFT, which in a few left the potential's cell as it was.", "In our tests the cohesive energies of 22 transition metals missed by 0.4 eV per atom on average, and a compound carries its elements' errors in proportion.", "The states at the Fermi level are averaged over about 0.1 eV.", "A label such as Fe1 counts that element's sites, in the structure's order.", "The formation energy is relative to bcc W and ferromagnetic bcc Fe.", "Our list of phases has no other structure of this formula, so none was compared.", "r²SCAN puts the magnetic metals Cr, Fe and Co too low in energy beside many of their compounds, so one that has been made can seem unstable, most of all where that element is among its competing phases. In our tests, the formation energies of CoSb, Co₂P, Zr₂Co, HfCo₂, FeGe, FeSi and Cr₃Si lay about 0.1 to 0.2 eV per atom above measured ones, but those of Pt's alloys with Cr or Fe (CrPt₃, FePt, FePt₃ and Fe₃Pt) lay about as far below.", "r²SCAN can give a metal moments that are too large, or that the real one lacks, and can choose the wrong order."], "structure": {"cell": {"a": 4.785, "c": 7.806}, "sites": [["W", "4f", "1/3", "2/3", 0.06], ["Fe", "2a", 0, 0, 0], ["Fe", "6h", 0.8301, 0.6602, 0.25]], "relaxed_in": "r²SCAN", "before_relaxation": {"source": "a calculated one from the Materials Project", "space_group": "P6_3/mmc", "cell": {"a": 4.657, "c": 7.92}, "sites": [["W", "4f", "1/3", "2/3", 0.0698], ["Fe", "2a", 0, 0, 0], ["Fe", "6h", 0.8297, 0.6594, 0.25]]}}, "values": {"formation_energy_eV_per_atom": 0.133, "energy_above_hull_meV_per_atom": 133, "cohesive_energy_eV_per_atom": 5.63, "band_gap_eV": 0.0, "states_at_fermi_level_per_eV_per_atom": 0.66, "unenhanced_sommerfeld_coefficient_mJ_per_K2_per_mol_of_atoms": 1.57, "density_g_per_cm3": 12.68, "volume_Å3_per_atom": 12.9, "magnetic_order": "ferromagnetic", "kind_of_order_is_decided_in_this_method": true, "net_moment_μB_per_formula_unit": 5.19, "formation_energy_with_spin_orbit_eV_per_atom": 0.139, "band_gap_with_spin_orbit_eV": 0.0, "states_at_fermi_level_with_spin_orbit_per_eV_per_atom": 0.68, "dimensions_of_bonding": 3, "is_polar": false, "nearest_neighbours_Å": {"Fe–Fe": 2.35, "W–Fe": 2.77}, "neighbours": {"W": "12 Fe (3 at 2.77, 3 at 2.80 and 6 at 2.82 Å) and 4 W (3 at 2.92 and 1 at 2.97 Å)", "Fe1": "6 Fe at 2.41 Å and 6 W at 2.80 Å [icosahedron]", "Fe2": "6 Fe (2 at 2.35, 2 at 2.41 and 2 at 2.44 Å) and 6 W (2 at 2.77 and 4 at 2.82 Å) [icosahedron]"}, "lowest_mixture_of_other_formulas": [{"formula": "Fe", "share_of_atoms": 0.667}, {"formula": "W", "share_of_atoms": 0.333}], "energy_above_that_mixture_meV_per_atom": 133}, "notes_on_the_results": {"notes": ["The relaxed crystal is itself among the listed phases, one from the Materials Project, and the Materials Project or the COD lists a sample in its space group."]}, "run_times": {"relaxation_and_ground_state": ["r²SCAN single point, 5 runs (12 atoms): from 6 s (75 k-points, spin-polarised) to 16 s (320 k-points, spin-polarised, light settings) on 4 vCPUs (AMD EPYC), summing to 57 s.", "r²SCAN single point, 8 runs (spin-polarised): from 12 s (12 atoms, 847 k-points) to 35 s (24 atoms, 160 k-points, light settings) on 16 vCPUs (AMD EPYC), summing to 2.5 min.", "r²SCAN relaxation, 4 runs (spin-polarised, 6 steps): from 14 s (12 atoms, 320 k-points) to 28 s (24 atoms, 128 k-points) on 16 vCPUs (AMD EPYC), summing to 79 s.", "r²SCAN single point with band energies (12 atoms, 847 k-points, bands at 138 k-points, spin-polarised): 22 s on 16 vCPUs (Intel Xeon).", "r²SCAN single point with density of states (12 atoms, 144 k-points, 1,152-point k-mesh for the density of states, spin-polarised): 12 s on 16 vCPUs (AMD EPYC).", "r²SCAN+SOC single point with density of states (12 atoms, 144 k-points, 1,152-point k-mesh for the density of states): 1.9 min on 16 vCPUs (AMD EPYC).", "Together these used 1.7 vCPU-hours."]}}